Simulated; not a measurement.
{"formula": "Zr2WO4(PO4)2", "space_group": "Pbcn", "property": "spin–orbit splittings at the band edges", "method": {"name": "r²SCAN with spin–orbit coupling", "program": "dft", "known_error": "In our tests on 11 semiconductors with no atom heavier than tellurium, r²SCAN's split-off energies were typically 5% under the measured ones (in Carrier and Wei, arXiv:cond-mat/0403409), while its gaps are usually too narrow, and its spin splittings have had only one test against measurement (Sakano et al., arXiv:1205.3005)."}, "notes": ["The bands, and so the gap, were made self-consistent with spin–orbit coupling, with no atom moved.", "The crystal has an inversion, which with time reversal keeps every level twofold, so no band's spins are split.", "Coordinates of k are in the reciprocal axes of the conventional cell.", "The remaining notes are on the crystal's structure and ground state.", "In a wide-gap oxide of Ti, V, Nb, Ta, Mo or W, the gap in r²SCAN is typically 0 to 15% below the measured edge of absorption, by our tests."], "structure": {"cell": {"a": 12.385, "b": 9.23, "c": 9.407}, "sites": [["Zr", "8d", 0.1307, 0.226, 0.0479], ["W", "4c", 0, 0.5384, 0.25], ["P", "8d", 0.1433, 0.1169, 0.3947], ["O", "8d", 0.0279, 0.1698, 0.4168], ["O", "8d", 0.0701, 0.3503, 0.8727], ["O", "8d", 0.0939, 0.4263, 0.1602], ["O", "8d", 0.1517, 0.0449, 0.9289], ["O", "8d", 0.1764, 0.1412, 0.239], ["O", "8d", 0.2192, 0.2008, 0.4935]], "relaxed_in": "r²SCAN", "starting_structure": "a calculated one from the Materials Project"}, "values": {"r²SCAN_gap_without_the_coupling_eV": 4.19, "r²SCAN_gap_with_the_coupling_eV": 4.17, "valence_top_at": "Γ", "conduction_bottom_at": "near k = (0, 0.33, 0)", "valence_spin_splitting_meV": 0, "valence_spin_splitting_coefficient_α_eV_Å": 0, "conduction_spin_splitting_meV": 0, "conduction_spin_splitting_coefficient_α_eV_Å": 0}, "ground_state": {"method": "r²SCAN", "program": "dft", "energy_above_hull_meV_per_atom": 5, "magnetic_order": "none"}, "notes_on_the_results": {"notes": ["Without the coupling, neither edge is a threefold level that lies clear of the other bands, so no split-off energy is given."]}, "run_times": {"this_property": ["r²SCAN+SOC single point with band energies (68 atoms, 8 k-points, with a search for the band edges over many further k-points): 91 s on 16 vCPUs (AMD EPYC)."]}}